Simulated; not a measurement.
{"formula": "AgBiS2", "space_group": "I4_1/amd", "property": "band gap", "method": {"name": "HSE06, without phonons or spin–orbit coupling, but for the values that name the coupling", "program": "dft", "known_error": "In our tests on 56 compounds of Tl, Pb or Bi, HSE06 without spin–orbit coupling missed the measured gap by 0.5 eV on average, and was usually too wide."}, "notes": ["HSE06's band edges were sought on its k-mesh, at points where the ground state's bands lie at or near their edges, and where its own levels pointed to a narrower gap. So a place that symmetry doesn't fix is usually taken from those bands, and is only rough.", "The change that spin–orbit coupling makes to the gap is from HSE06 made self-consistent with it.", "In our tests on 16 gaps under 4 eV, HSE06 with the coupling was 0.2 eV narrower than measured on average, and it can be 1 eV narrower in an ionic crystal.", "Coordinates of k are in the reciprocal axes of the conventional cell."], "caution": "Some of these results are doubtful; see the notes after them.", "structure": {"origin_choice": 2, "cell": {"a": 5.587, "c": 11.523}, "sites": [["Ag", "4a", 0, 0.75, 0.125], ["Bi", "4b", 0, 0.25, 0.375], ["S", "8e", 0, 0.25, 0.1296]], "relaxed_in": "r²SCAN", "starting_structure": "a calculated one from the Alexandria database"}, "values": {"band_gap_eV": 0.83, "gap_type": "indirect", "valence_top_at": "near k = (0.54, 0.46, 0.24)", "conduction_bottom_at": "near k = (0.54, 0.39, 0.02)", "least_direct_gap_eV": 0.87, "least_direct_gap_at": "near k = (0.54, 0.46, 0.24)", "band_gap_with_spin_orbit_eV": 0.0}, "measured": ["Measured on AgBiS2 (alloy, Fm-3m): band gap 0.98 eV (295 K, UV-Vis-NIR absorption).", "Measured on AgBiS2 (alloy, Fm-3m): band gap 0.79 eV (photothermal deflection spectroscopy).", "Measured on AgBiS2 (cubic distorted rocksalt, Fm-3m): optical gap 0.9 eV (bulk)."], "ground_state": {"method": "r²SCAN", "program": "dft", "energy_above_hull_meV_per_atom": 41, "band_gap_eV": 0.4, "band_gap_with_spin_orbit_eV": 0.0, "magnetic_order": "none"}, "notes_on_the_results": {"notes": ["At their nearest, the two edges' k-points lie 0.14 Å⁻¹ apart.", "With the coupling, any gap is under 0.05 eV.", "The remaining notes are on the crystal's structure and ground state.", "The crystal lies 41 meV per atom above another structure of this formula, one from our own calculations in space group P3_121.", "Another structure of this formula, one from the Materials Project in space group R-3m, lies 32 meV per atom below the crystal.", "Spin–orbit coupling takes the ground state's density of states at the Fermi level from 0.00 to 0.03 per eV per atom."]}, "run_times": {"this_property": ["HSE06 single point with band energies (8 atoms, 75 k-points, bands at 6 k-points): 16 s on 16 vCPUs (AMD EPYC).", "HSE06 single point (8 atoms, 75 k-points): 10 s on 16 vCPUs (AMD EPYC).", "HSE06+SOC single point with band energies, 3 runs (8 atoms, 75 k-points): from 1.9 min (bands at 4 k-points) to 3.1 min (bands at 10 k-points) on 16 vCPUs (AMD EPYC), summing to 7.5 min.", "Together these used 2.1 vCPU-hours."]}}